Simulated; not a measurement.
{"formula": "Na3Cd2AsO6", "space_group": "C2/m", "property": "point defect", "of": {"defect": "O vacancy", "site": ["O", "4i", 0.2926, 0, 0.6979]}, "method": {"name": "DD-RSH-CAM supercell at one k-point, with the atoms held where r²SCAN left them after a search in PBEsol, and corrected for its size", "program": "VASP 6.6.1, with our DFT code for the band gap and the permittivities, and pydefect 0.10.1 for the correction", "known_error": "Seven anion vacancies' levels were 0.2 eV from measured ones on average."}, "notes": ["The remaining notes are on the crystal's structure and ground state.", "The gap of an oxide of Zn, Cd, In or tetravalent Sn in r²SCAN is often half the real one."], "caution": "Some of these results are doubtful; see the notes after them.", "values": {"host_band_gap_eV": 4.57, "stable_charges": [2, 1, 0], "further_charges_may_be_stable": true, "transition_levels": [{"charges": "+2/+1", "above_valence_band_eV": 3.3, "below_conduction_band_eV": 1.27}, {"charges": "+1/0", "above_valence_band_eV": 3.47, "below_conduction_band_eV": 1.11}]}, "structure": {"cell": {"a": 5.585, "b": 9.633, "c": 5.664, "beta": 110.02}, "sites": [["Na", "2a", 0, 0, 0], ["Na", "4g", 0, 0.3356, 0], ["Cd", "4h", 0, 0.1672, 0.5], ["As", "2d", 0, 0.5, 0.5], ["O", "4i", 0.2926, 0, 0.6979], ["O", "8j", 0.2076, 0.3612, 0.7089]], "relaxed_in": "r²SCAN", "starting_structure": "a calculated one from the Open Quantum Materials Database"}, "ground_state": {"method": "r²SCAN", "program": "our DFT code", "energy_above_hull_meV_per_atom": 96, "magnetic_order": "none"}, "notes_on_the_results": {"notes": ["Charges from +2 to 0 were calculated, in a supercell of 72 atoms whose images lie 9.6 Å apart. There, at one mean-value k-point, away from Γ, VASP relaxed six defect structures with PBEsol, and then, with r²SCAN, the best at each charge that the defect held. A relaxation stops, often at its first step in the second functional, once it is predicted to gain under 4 meV more in the first or 8 meV in the second, and that gain is counted. One that runs out of steps may have up to 50 meV left. The size correction (after Kumagai and Oba) uses a static permittivity of 8.1 to 16.6 by axis. Of two sites it is on the one that is lowest at a charge of +2, by 0.18 eV in PBEsol. Its other charges were started only there, and on another site its levels may differ.", "VASP then ran DD-RSH-CAM on three of the defect's structures and on the perfect cell, with the atoms held. Those are the states that were stable in r²SCAN or might become so, and the hybrid hasn't tested any other charge. The valence-band top is the perfect cell's highest level, moved by r²SCAN's step from its k-point to the true top, and the gap of 4.6 eV is DD-RSH-CAM's by our DFT code. DD-RSH-CAM's share of exact exchange falls from 100% at short range to 28% at long range, which is the inverse of the crystal's electronic permittivity, and is half way between at 0.3 Å.", "As the Fermi level rises through the gap, the defect's charge goes from +2 to +1, then 0. (+2/+1) lies 3.30 eV above the valence-band top and 1.27 eV below the conduction-band bottom. (+1/0) lies 3.47 eV above the valence-band top and 1.11 eV below the conduction-band bottom. No negative state was found to be stable in the gap.", "Counting from the valence-band top, the study from r²SCAN's energies, in HSE06's gap of 3.0 eV, has (+2/+1) at 1.86 eV; (+1/0) at 1.94 eV. That puts (+2/+1) 1.11 eV and (+1/0) 1.03 eV below HSE06's conduction-band bottom.", "At a charge of +2, its nearest As (at first 1.87 Å away) moves about 0.25 Å outwards. At a charge of +1, with one unpaired electron and 81% of the atoms' spin on four O and one As, its nearest As (at first 1.87 Å away) moves about 0.1 Å outwards. At a charge of 0, its nearest As (at first 1.87 Å away) moves about 0.1 Å inwards.", "At a charge of 0, DD-RSH-CAM leaves a force of 1.3 eV/Å, net of any in the perfect cell, on an atom, so that state might gain up to some tenths of an eV by relaxing.", "No run was made at a negative charge, since the search stops where PBEsol shows no level of the defect's own for more electrons, so such a state isn't ruled out.", "The charge +1 is stable by only 0.09 eV, which is within this method's error, so it may not be stable at all. In our tests on nine oxides of Zn, Cd or main-group metals, DD-RSH-CAM's gap was always wider than the measured one, by 0.7 eV on average. So this gap may be too wide, and levels may lie nearer one edge or both than is given."]}, "run_times": {"this_property": ["Our DFT code, r²SCAN DFPT permittivity and Born charges with their ground state (12 atoms, 96 k-points, further k-points of its own for the field's response): 49 s on 16 vCPUs (Intel Xeon).", "Our DFT code, RPA@r²SCAN dielectric matrix at one q-point with its ground state (12 atoms, 5 k-points, 1,285 empty bands, 150 eV screening cutoff): 19 s on 16 vCPUs (Intel Xeon).", "Our DFT code, DD-RSH-CAM single point (12 atoms, 4×4×4 k-mesh): 30 s on 16 vCPUs (Intel Xeon).", "Our DFT code, DD-RSH-CAM's screened stand-in single point with band energies (12 atoms, 4×4×4 k-mesh, bands at 2 k-points): 41 s on 16 vCPUs (Intel Xeon).", "Our DFT code, r²SCAN single point (12 atoms, 4×4×4 k-mesh): 8 s on 4 vCPUs (Intel Xeon).", "Our DFT code, HSE06 single point with band energies (12 atoms, 4×4×4 k-mesh, bands at 2 k-points): 63 s on 16 vCPUs (Intel Xeon).", "Our DFT code, r²SCAN single point with band energies (12 atoms, 135 k-points, bands at 4 k-points): 12 s on 4 vCPUs (Intel Xeon).", "Our DFT code, r²SCAN DFPT Γ-point phonons, permittivity and Born charges with their ground state (12 atoms, 96 k-points, further k-points of its own for the field's response): 64 s on 16 vCPUs (Intel Xeon).", "pydefect, finite-size charge corrections, 9 runs: 2 to 3 s each on 4 vCPUs, summing to 22 s.", "Its runs, timed or not, include those on the perfect crystal, and the semilocal search for the defect's structures."]}}